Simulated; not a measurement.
{"material": "amorphous SiO₂/largely crystalline HfO₂ with an oxide layer of 50% La and 50% Nb, at 10.9×10¹⁴ cations/cm²", "family": "thinner and thicker dipole layers between amorphous silica and largely crystalline hafnia", "design": {"dopant": "La", "codopant": "Nb", "share": 50, "cations": 12}, "added_cations_1e14_per_cm2": {"La": 5.44, "Nb": 5.44}, "method": "Learned potentials made this structure. NEP89 quenched the two films, and PET-MAD relaxed them, and then, with every mass set to 25 u, melted the middle of the stack at 5000 K, held it at 3200 K for 4.5 ps, cooled it to 1400 K in 9 ps and then to 100 K, and relaxed it. r²SCAN at 500 eV (PAW, Γ point, dipole correction) then relaxed it for up to 12 steps, towards 0.12 eV/Å. Atoms tagged 0 stayed where the potentials put them, and those tagged 2 moved as one body. The undoped stacks' and crystalline oxides' values were calculated beforehand in the DFT code, with the same PAW files. A threshold shift is the vacuum step of a blank, which is the same stack with a layer of HfO₂, less this stack's. The blank's layer has as many cations as this one. What HSE06 adds to the blank is taken from a blank with eight. No cell was tested for whether bonds still join the silica to the hafnia.", "check_against_measurements": "At this dose the method failed its check. With La, Al and Y, mean shifts from the blank were 0.37 V off, where predicting no shift gives 0.29, though the three came out in the measured order. From the stack with no layer, which wasn't the check's zero, they were 0.20 V off. The measured values were interpolated or scaled from other doses, and the other elements and quantities are unchecked at this one. Measured with La alone, in other stacks: −55 mV for each 10¹⁴/cm² (Suarez-Segovia et al., IEEE Electron Device Letters), and −0.35 V from a cap of unknown dose (Sato et al., VLSI Symposium 2008). No measured shift was compared for Nb.", "limits": "There is no silicon channel, gate metal or fixed charge, and the layer was put at the interface by hand. The potentials have no explicit long-range electrostatics. PET-MAD's energies favour large dipoles more than r²SCAN's do, so it probably exaggerates differences between layers. The slab's free faces can set its gap. The melt's height is fixed by an assumed volume for each oxide, which the added thickness mostly repeats.", "note": "This is one small glass. Its step scatters from glass to glass by 0.6 to 1.2 V, depending on the layer, so only the mean of many is a prediction. A state's shares are as the DFT code divides it among the atoms, and another division would give other shares.", "zero_of_the_shifts": "The blank only adds HfO₂ to HfO₂, which should shift nothing, yet its vacuum step lies 0.41 ± 0.05 V from that of the stack with no layer, for an unknown cause. So the zero of these shifts is unsure by about that much, and those from the blank were mostly more negative than the measured ones.", "threshold_shift_of_all_cells_V": {"mean": -0.447, "standard_error": 0.075, "cells": 128, "mean_from_the_stack_with_no_layer": -0.037}, "r2SCAN": {"vacuum_step_hafnia_less_silica_eV": -0.004, "slab_gap_eV": 3.355, "highest_filled_state_shares": {"O": 0.95, "Si": 0.0, "Hf": 0.05, "La": 0.0, "Nb": 0.0}, "lowest_empty_state_shares": {"O": 0.33, "Si": 0.02, "Hf": 0.01, "La": 0.06, "Nb": 0.59}, "threshold_shift_V": -1.335, "largest_force_left_eV_per_angstrom": 0.072, "dopants": {"La": {"effective_coordination_number": 5.1, "oxygen_bond_angstrom": 2.416, "share_of_its_oxygens_on_Si": 0.21, "share_of_its_oxygens_on_Hf": 0.52}, "Nb": {"effective_coordination_number": 4.22, "oxygen_bond_angstrom": 1.893, "share_of_its_oxygens_on_Si": 0.24, "share_of_its_oxygens_on_Hf": 0.36}}, "Si_O_Si_bridges": 42, "oxygens_on_one_Si": 12, "O_O_bonds": 0}, "structure_from_the_learned_potentials": {"cell_angstrom": [10.5, 10.5, 31.0], "elements": "O O O O O O O O O O Si O O Si O Si O Si Si Si O O Si O Si Si O O O O O O O O O Si Si Si Si O O O O Si Si Si Si O O O O O O Si O Si Si Si O Si Si O O O Si O O O O O O O Hf O O Hf O O O Hf Hf O Hf O Hf Hf Hf Hf O Hf O O Hf O O O Hf Hf Hf O O O O O O O O O O O O Hf Hf O Hf Hf O O O Hf O O Hf O O O O O Hf O O O O O O Hf O O Hf O O O O Hf La O O O O La O La Nb O La O O La O O O O O O O Nb O Nb O O Nb Nb O O La O O O O Nb", "tags": "000000101001100110010111001110000001011111110011010100101011101010111111111211222211112211212122112222211112221211221211111121212122122122112222111111111111111111111111111111111111", "positions_angstrom": [[5.554, 1.892, 6.072], [6.562, 4.452, 5.563], [10.26, 9.547, 7.509], [0.335, 1.472, 8.628], [4.855, 10.169, 7.436], [3.696, 0.195, 5.095], [8.759, 4.743, 11.805], [0.95, 10.071, 5.182], [10.43, 7.053, 10.088], [6.982, 8.707, 7.537], [5.445, 3.518, 6.366], [3.57, 8.54, 13.066], [4.743, 1.187, 11.127], [2.313, 3.588, 5.999], [0.058, 5.784, 7.774], [3.633, 7.235, 9.639], [9.77, 0.11, 14.89], [0.138, 5.9, 6.16], [1.889, 1.726, 8.231], [2.607, 8.984, 11.865], [4.656, 7.613, 8.341], [2.328, 6.266, 9.262], [10.256, 6.768, 14.946], [8.182, 3.869, 9.348], [2.177, 0.62, 5.555], [10.296, 10.442, 8.837], [5.251, 4.452, 12.19], [9.149, 6.81, 13.711], [9.55, 2.416, 10.974], [8.821, 9.131, 5.478], [3.919, 3.954, 5.908], [5.776, 3.847, 7.956], [0.394, 7.495, 5.81], [2.238, 0.575, 7.164], [6.264, 9.827, 5.296], [5.935, 0.077, 10.987], [7.304, 8.705, 5.923], [3.14, 1.395, 11.134], [0.691, 5.938, 9.238], [1.732, 7.928, 18.084], [8.833, 0.277, 9.492], [6.381, 5.593, 9.961], [3.126, 8.608, 10.34], [2.48, 5.788, 15.329], [7.601, 5.665, 6.006], [6.919, 4.729, 8.76], [8.812, 0.942, 10.983], [2.386, 0.11, 11.842], [7.612, 5.646, 7.628], [4.298, 6.446, 10.927], [9.173, 5.46, 5.559], [9.723, 0.222, 12.074], [2.057, 3.175, 7.547], [10.387, 9.056, 5.966], [0.456, 9.527, 9.99], [5.102, 0.3, 5.952], [5.759, 5.766, 11.438], [5.566, 8.991, 8.302], [0.306, 4.548, 10.06], [10.391, 8.387, 11.018], [9.316, 3.932, 10.495], [7.103, 7.134, 5.469], [7.211, 8.657, 13.912], [1.957, 2.213, 5.133], [7.959, 7.698, 12.87], [1.336, 4.87, 5.649], [5.977, 9.81, 9.592], [6.798, 6.685, 12.284], [1.271, 6.478, 14.402], [8.892, 8.296, 11.659], [2.757, 1.602, 9.575], [7.218, 1.04, 11.34], [4.728, 2.509, 20.456], [1.321, 1.608, 22.292], [8.29, 6.896, 22.302], [1.27, 7.095, 24.372], [1.859, 4.727, 16.412], [6.011, 3.952, 20.906], [8.27, 5.73, 25.848], [10.02, 4.43, 25.477], [4.772, 1.846, 24.375], [4.772, 5.727, 25.844], [9.974, 5.82, 21.752], [4.679, 1.551, 22.256], [3.672, 8.769, 17.122], [0.093, 3.973, 17.094], [6.518, 9.679, 25.474], [6.523, 4.434, 25.475], [10.169, 6.917, 20.108], [6.615, 0.048, 21.7], [6.519, 8.206, 24.082], [1.333, 6.936, 22.205], [1.269, 1.844, 24.376], [2.93, 6.626, 20.16], [1.269, 8.535, 25.897], [8.268, 0.477, 25.852], [4.817, 8.033, 20.469], [9.975, 0.394, 21.773], [10.018, 9.681, 25.475], [3.021, 2.956, 24.091], [10.02, 2.956, 24.089], [8.267, 8.536, 25.894], [4.774, 3.286, 25.902], [1.127, 9.594, 21.726], [7.841, 7.085, 17.128], [5.904, 5.059, 17.372], [4.734, 6.57, 22.146], [4.767, 0.477, 25.847], [10.02, 8.206, 24.085], [3.02, 8.208, 24.085], [10.17, 1.723, 20.258], [8.27, 7.094, 24.37], [2.832, 5.53, 21.805], [6.464, 6.696, 20.144], [4.769, 7.095, 24.37], [3.021, 4.43, 25.477], [9.964, 2.354, 16.209], [1.271, 5.726, 25.846], [8.476, 9.647, 21.348], [6.73, 5.602, 21.73], [3.123, 9.218, 20.179], [1.021, 4.411, 21.684], [1.362, 8.137, 20.26], [2.928, 1.418, 20.246], [8.271, 3.287, 25.902], [8.236, 1.538, 22.248], [10.017, 5.678, 23.89], [6.364, 1.334, 20.192], [8.27, 1.844, 24.377], [3.278, 4.006, 20.556], [1.27, 3.284, 25.905], [3.013, 0.428, 23.891], [1.002, 3.639, 18.767], [3.02, 5.679, 23.891], [10.016, 0.428, 23.892], [3.018, 0.062, 21.778], [4.77, 8.535, 25.898], [6.517, 0.429, 23.891], [1.418, 2.769, 20.535], [6.304, 9.289, 20.055], [1.267, 0.476, 25.849], [6.522, 5.679, 23.887], [6.523, 2.957, 24.088], [3.019, 9.682, 25.475], [5.949, 2.642, 13.747], [5.793, 9.329, 11.94], [4.857, 8.688, 15.529], [0.105, 9.43, 19.222], [10.3, 7.947, 15.999], [2.546, 4.853, 12.291], [3.375, 5.0, 14.255], [8.108, 2.816, 19.827], [8.644, 0.838, 16.157], [4.832, 0.545, 13.833], [8.188, 8.249, 19.348], [4.691, 0.061, 17.425], [3.264, 6.817, 16.262], [0.404, 1.454, 13.49], [8.772, 4.456, 17.905], [7.413, 4.695, 14.819], [8.542, 2.605, 13.646], [4.598, 7.662, 18.425], [2.631, 2.606, 12.058], [4.799, 9.466, 22.058], [1.904, 10.063, 16.646], [5.278, 9.314, 13.848], [4.747, 2.812, 18.42], [0.489, 9.168, 17.346], [9.02, 9.988, 17.399], [7.442, 1.923, 17.625], [7.544, 5.377, 16.723], [5.576, 1.668, 17.146], [6.946, 0.839, 15.407], [8.526, 4.576, 21.249], [3.756, 5.333, 18.208], [0.359, 3.942, 13.484], [1.132, 8.284, 12.091], [4.974, 2.669, 15.73], [9.754, 5.333, 15.591], [9.033, 4.345, 13.676]]}, "structure_after_r2SCAN": {"cell_angstrom": [10.5, 10.5, 31.0], "elements": "O O O O O O O O O O Si O O Si O Si O Si Si Si O O Si O Si Si O O O O O O O O O Si Si Si Si O O O O Si Si Si Si O O O O O O Si O Si Si Si O Si Si O O O Si O O O O O O O Hf O O Hf O O O Hf Hf O Hf O Hf Hf Hf Hf O Hf O O Hf O O O Hf Hf Hf O O O O O O O O O O O O Hf Hf O Hf Hf O O O Hf O O Hf O O O O O Hf O O O O O O Hf O O Hf O O O O Hf La O O O O La O La Nb O La O O La O O O O O O O Nb O Nb O O Nb Nb O O La O O O O Nb", "tags": "000000101001100110010111001110000001011111110011010100101011101010111111111211222211112211212122112222211112221211221211111121212122122122112222111111111111111111111111111111111111", "positions_angstrom": [[5.554, 1.892, 6.072], [6.562, 4.452, 5.563], [10.26, 9.547, 7.509], [0.335, 1.472, 8.628], [4.855, 10.169, 7.436], [3.696, 0.195, 5.095], [8.789, 4.745, 11.818], [0.95, 10.071, 5.182], [10.435, 7.047, 10.084], [6.982, 8.707, 7.537], [5.445, 3.518, 6.366], [3.542, 8.494, 13.074], [4.734, 1.151, 11.116], [2.313, 3.588, 5.999], [0.058, 5.784, 7.774], [3.631, 7.219, 9.64], [9.819, 0.162, 14.926], [0.138, 5.9, 6.16], [1.889, 1.726, 8.231], [2.594, 8.955, 11.871], [4.656, 7.613, 8.341], [2.328, 6.248, 9.251], [10.233, 6.781, 14.997], [8.177, 3.868, 9.354], [2.177, 0.62, 5.555], [10.296, 10.442, 8.837], [5.236, 4.433, 12.203], [9.14, 6.807, 13.743], [9.532, 2.396, 10.968], [8.821, 9.131, 5.478], [3.919, 3.954, 5.908], [5.776, 3.847, 7.956], [0.394, 7.495, 5.81], [2.238, 0.575, 7.164], [6.264, 9.827, 5.296], [5.921, 0.035, 11.003], [7.304, 8.705, 5.923], [3.137, 1.367, 11.133], [0.69, 5.926, 9.246], [1.697, 7.851, 18.151], [8.824, 0.274, 9.468], [6.376, 5.582, 9.966], [3.111, 8.581, 10.342], [2.458, 5.836, 15.384], [7.601, 5.665, 6.006], [6.919, 4.729, 8.76], [8.795, 0.919, 10.97], [2.382, 0.083, 11.834], [7.612, 5.646, 7.628], [4.297, 6.428, 10.922], [9.173, 5.46, 5.559], [9.717, 0.168, 12.03], [2.057, 3.175, 7.547], [10.387, 9.056, 5.966], [0.444, 9.511, 9.976], [5.102, 0.3, 5.952], [5.75, 5.741, 11.449], [5.566, 8.991, 8.302], [0.296, 4.532, 10.048], [10.372, 8.383, 11.022], [9.31, 3.923, 10.51], [7.103, 7.134, 5.469], [7.207, 8.641, 13.906], [1.957, 2.213, 5.133], [7.953, 7.666, 12.879], [1.336, 4.87, 5.649], [5.992, 9.812, 9.58], [6.788, 6.647, 12.306], [1.25, 6.502, 14.447], [8.873, 8.248, 11.651], [2.756, 1.585, 9.569], [7.21, 0.994, 11.349], [4.702, 2.417, 20.524], [1.298, 1.516, 22.36], [8.249, 6.803, 22.374], [1.233, 6.973, 24.448], [1.85, 4.804, 16.5], [5.996, 3.838, 21.01], [8.233, 5.607, 25.923], [9.983, 4.308, 25.552], [4.735, 1.724, 24.451], [4.735, 5.604, 25.92], [9.936, 5.745, 21.828], [4.649, 1.45, 22.319], [3.683, 8.759, 17.186], [0.095, 3.992, 17.185], [6.481, 9.557, 25.55], [6.486, 4.311, 25.55], [10.129, 6.838, 20.175], [6.585, -0.036, 21.769], [6.482, 8.084, 24.158], [1.296, 6.848, 22.271], [1.232, 1.722, 24.452], [2.896, 6.535, 20.22], [1.232, 8.413, 25.973], [8.231, 0.355, 25.927], [4.785, 7.951, 20.558], [9.948, 0.309, 21.85], [9.981, 9.558, 25.551], [2.984, 2.834, 24.166], [9.983, 2.834, 24.164], [8.23, 8.414, 25.97], [4.736, 3.164, 25.977], [1.086, 9.507, 21.788], [7.796, 7.048, 17.134], [5.906, 4.997, 17.38], [4.696, 6.476, 22.222], [4.73, 0.355, 25.922], [9.983, 8.084, 24.16], [2.983, 8.085, 24.16], [10.149, 1.649, 20.338], [8.232, 6.972, 24.445], [2.792, 5.445, 21.875], [6.411, 6.591, 20.205], [4.732, 6.973, 24.446], [2.984, 4.308, 25.553], [9.963, 2.401, 16.272], [1.234, 5.603, 25.921], [8.454, 9.569, 21.399], [6.693, 5.509, 21.801], [3.088, 9.13, 20.263], [0.98, 4.332, 21.732], [1.323, 8.05, 20.331], [2.902, 1.33, 20.311], [8.234, 3.165, 25.977], [8.195, 1.439, 22.314], [9.98, 5.555, 23.965], [6.327, 1.235, 20.243], [8.233, 1.722, 24.452], [3.264, 3.913, 20.661], [1.232, 3.162, 25.98], [2.976, 0.306, 23.966], [1.016, 3.566, 18.82], [2.983, 5.557, 23.966], [9.979, 0.306, 23.967], [2.982, -0.022, 21.85], [4.733, 8.412, 25.974], [6.48, 0.306, 23.966], [1.398, 2.687, 20.601], [6.278, 9.191, 20.139], [1.23, 0.354, 25.925], [6.485, 5.556, 23.963], [6.486, 2.835, 24.163], [2.982, 9.56, 25.551], [5.989, 2.596, 13.816], [5.764, 9.265, 11.917], [4.861, 8.719, 15.566], [0.066, 9.352, 19.296], [10.284, 7.964, 16.042], [2.583, 4.837, 12.353], [3.359, 5.033, 14.32], [8.084, 2.726, 19.928], [8.68, 0.862, 16.207], [4.883, 0.488, 13.815], [8.149, 8.163, 19.41], [4.755, 0.032, 17.487], [3.261, 6.874, 16.283], [0.393, 1.446, 13.446], [8.78, 4.462, 17.981], [7.441, 4.63, 14.845], [8.569, 2.595, 13.609], [4.564, 7.621, 18.491], [2.623, 2.584, 12.043], [4.768, 9.372, 22.134], [1.944, 10.039, 16.785], [5.269, 9.247, 13.855], [4.737, 2.776, 18.484], [0.5, 9.137, 17.434], [9.06, 10.006, 17.435], [7.447, 1.906, 17.681], [7.553, 5.33, 16.757], [5.581, 1.66, 17.2], [6.994, 0.902, 15.432], [8.495, 4.52, 21.283], [3.753, 5.311, 18.265], [0.389, 3.928, 13.518], [1.114, 8.271, 12.088], [4.937, 2.614, 15.764], [9.749, 5.336, 15.627], [9.06, 4.336, 13.704]]}, "run_times": ["melt and quench of 2 cells with the learned potential PET-MAD, 64 runs (180 atoms): 2,250 to 5,180 s each on 4 vCPUs (AMD EPYC, Intel Xeon).", "r²SCAN relaxation, 128 runs (180 atoms): 137 to 967 s each on 16 vCPUs (AMD EPYC, Intel Xeon).", "HSE06 single point, 4 runs (180 atoms): 591 to 1,078 s each on 16 vCPUs (AMD EPYC, Intel Xeon)."]}